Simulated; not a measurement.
{"molecule": "Hf(OEt)", "what": "The cross section and rate for the ionisation of ethoxohafnium by electrons, with its polarisability, in the gas", "formula": "C2H5HfO", "ligands": {"OEt": "ethoxo"}, "about": "Each species is calculated as one molecule in vacuum, in its lowest form found. Molecules are chosen to fill series, and some have never been made.", "series": ["The ions of M(OEt), in the gas", "The ions of HfX, in the gas", "The ions of HfClₙ(OEt), in the gas", "The ions of Hf(NMe2)ₙ(OEt), in the gas", "The ions of Hf(OEt)ₙ, in the gas"], "method": {"structure": "The lowest form found of the neutral, a doublet, from starts that the learned potential OrbMol-v2 proposed. It was relaxed in ωB97X-D3(BJ), in PySCF.", "cross_section": "The binary-encounter-Bethe (BEB) model of Kim and Rudd (Phys. Rev. A 50, 3954), a formula with no fitted constant, on the binding and kinetic energies of Hartree–Fock orbitals from PySCF 2.15.1. Those are in def2-TZVP. The level with the largest share (100%) of the orbital that ωB97X-D3(BJ)'s ion lacks is moved to ωB97M-V's vertical ionisation energy, as is any that lies above that, and the others keep Hartree–Fock's energies, which are often too deep. The rates depend strongly on those levels, so they're rougher than the peak. It's the total over all the ions that a collision gives, but leaves out excitation followed by autoionisation. Orbitals of like energies are listed together. Atoms beyond Ne have that basis uncontracted, and SBKJC core potentials, after Huo and Kim (Chem. Phys. Lett. 319, 576). Ionisation from those cores is left out.", "on_G₀W₀'s_levels": "The same sum, on ωB97X-D3(BJ)'s orbitals in that basis, with their binding energies from PySCF's G₀W₀ (density-fitted, by analytic continuation), and with no level moved. Each estimates a band of the photoelectron spectrum, without spin–orbit coupling, though beyond about 20 eV a real band often breaks up into satellites. Levels that DFT puts deeper than 40 eV only keep DFT's energies, and are marked so. A level's make-up is Löwdin's, in the free atoms' orbitals. Each spin has levels of its own, which only roughly stand for the ion's multiplets.", "dipole_and_polarisability": "ωB97M-V without its VV10 term, in PySCF, with all electrons in x2c-TZVPPall and diffuse functions. The polarisability is the electronic part alone, from the dipole in small static fields."}, "checks_against_measurements": ["On 1 measured peak cross section of a transition metal's compound, BEB on Hartree–Fock's levels is off by 0.30 Å² (2.0%), but that is too few to judge. BEB on G₀W₀'s levels is off by 9.7%.", "The rates, and the cross sections away from the peak, aren't checked.", "On 23 measured first photoelectron bands of transition metals' compounds (mostly closed shells), G₀W₀ is off by a mean of 0.25 eV (2.6%) and at most 0.7 eV, which passes the limit of 5% that was set beforehand. Their deeper levels aren't checked.", "On 16 measured polarisabilities (of hydrides, halides, three metallocenes and OsO4), ωB97M-V is off by a mean of 0.31 Å³ (3.6%), which passes the limit of 6% that was set beforehand, as do its trends. It had no case like this one, so this counts as unchecked."], "doubts": ["Some of these results are doubtful; see the notes after them."], "vertical_ionisation_energy_eV": {"ωB97M-V": 6.2, "PBE0-D3(BJ)": 6.2, "r²SCAN-D4": 6.15, "B2GP-PLYP-D3(BJ)": 6.17, "CCSD(T)": 6.22}, "Hartree–Fock_orbitals_[binding_eV,kinetic_eV,electrons]": [[6.0, 9.2, 1, "moved to the ionisation energy"], [7.0, 14.0, 1], [7.6, 34.2, 1, "moved to the ionisation energy"], [12.2, 47.2, 3], [12.4, 50.6, 1], [14.5, 33.3, 4], [16.0, 43.7, 2], [17.6, 44.1, 2], [17.7, 29.8, 2], [22.8, 40.7, 2], [27.4, 40.7, 2], [35.6, 70.3, 2], [43.2, 44.2, 2], [45.2, 43.3, 4], [81.1, 33.1, 2], [306.1, 436.0, 4], [559.1, 794.4, 2]], "BEB_cross_section_Å²": {"8 eV": 1.35, "10 eV": 2.87, "12 eV": 4.04, "15 eV": 5.63, "20 eV": 8.12, "30 eV": 11.2, "50 eV": 13.2, "70 eV": 13.3, "100 eV": 12.6, "200 eV": 9.69, "500 eV": 5.62, "1000 eV": 3.39}, "its_peak": {"eV": 62, "Å²": 13.3}, "BEB_rate_coefficient_for_Maxwellian_electrons_m³_per_s": {"kT = 2 eV": {"value": 3.1e-15, "with_the_methods'_highest_and_lowest_ionisation_energies": [3e-15, 3.2e-15]}, "kT = 3 eV": {"value": 1.2e-14, "with_the_methods'_highest_and_lowest_ionisation_energies": [1.2e-14, 1.2e-14]}, "kT = 5 eV": {"value": 4.2e-14, "with_the_methods'_highest_and_lowest_ionisation_energies": [4.2e-14, 4.3e-14]}, "kT = 10 eV": {"value": 1.4e-13, "with_the_methods'_highest_and_lowest_ionisation_energies": [1.4e-13, 1.4e-13]}}, "on_G₀W₀'s_levels": {"G₀W₀_levels_[binding_eV,kinetic_eV,electrons,make-up]": [[5.9, 33.3, 1, "96% Hf 5d"], [6.4, 11.6, 1, "88% Hf 6s"], [7.0, 13.2, 1, "85% Hf 6s"], [11.1, 51.0, 4, "56% O 2p"], [13.7, 33.4, 4, "48% C 2p, 34% H 1s"], [14.7, 42.6, 2, "52% C 2p, 32% O 2p"], [16.2, 45.1, 2, "40% O 2p, 35% C 2p"], [16.4, 29.1, 2, "57% C 2p, 24% H 1s"], [20.6, 42.2, 2, "31% C 2s, 30% H 1s"], [24.2, 42.4, 2, "50% C 2s, 26% H 1s"], [30.4, 70.6, 2, "61% O 2s"], [39.9, 43.9, 2, "100% Hf 5p"], [41.0, 43.3, 4, "97% Hf 5p", "DFT's"], [72.9, 33.6, 2, "99% Hf 5s", "DFT's"], [280.2, 435.5, 4, "99% C 1s", "DFT's"], [523.0, 793.8, 2, "100% O 1s", "DFT's"]], "BEB_cross_section_Å²": {"8 eV": 1.27, "10 eV": 2.75, "12 eV": 4.03, "15 eV": 5.86, "20 eV": 8.7, "30 eV": 12.1, "50 eV": 14.3, "70 eV": 14.4, "100 eV": 13.6, "200 eV": 10.5, "500 eV": 6.08, "1000 eV": 3.67}, "its_peak": {"eV": 62, "Å²": 14.5}, "BEB_rate_coefficient_for_Maxwellian_electrons_m³_per_s": {"kT = 2 eV": 3e-15, "kT = 3 eV": 1.2e-14, "kT = 5 eV": 4.4e-14, "kT = 10 eV": 1.5e-13}, "agreement": "Its first level, at 5.89 eV, is 4% below ωB97M-V's vertical ionisation energy without its spin–orbit shift. Its peak is 9% above that on Hartree–Fock's levels, and its rate at kT = 3 eV is within 1% of theirs."}, "in_ωB97M-V": {"dipole_moment_D": 1.18, "mean_polarisability_Å³": 18.1}, "atoms_in_ωB97X-D3(BJ)_Å": "Hf 0.000 0.000 0.000; C -3.845 1.269 -0.207; C -2.587 2.008 0.211; O -1.460 1.167 0.133; H -4.014 0.406 0.441; H -4.713 1.931 -0.140; H -3.756 0.915 -1.237; H -2.416 2.875 -0.436; H -2.676 2.370 1.240", "notes_on_the_results": {"doubts": ["In ωB97M-V, Hf(OEt)⁺ at the neutral's structure is a mixture of spins (⟨S²⟩ is 0.17, against 0.00 for a pure singlet), and no energy is corrected for that."]}, "run_times": ["ωB97X-D3(BJ) relaxations of a neutral species, with its vibrations, and its single points in four functionals and with spin–orbit coupling, and its ions at that structure, its Hartree–Fock orbitals and its dipole in small fields, in PySCF (9 atoms): 1,555 s on 4 vCPUs (AMD EPYC).", "ωB97X-D3(BJ) single points of a neutral and its cation, with the neutral's Hartree–Fock orbitals and G0W0 levels, in PySCF (9 atoms): 84 s on 4 vCPUs (AMD EPYC)."]}